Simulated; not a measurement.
{"formula": "Sc2SnO", "space_group": "Pnma", "property": "Bader charges", "method": {"name": "r²SCAN, with Bader's analysis of the density", "program": "our DFT code", "known_error": "In our tests on over 100 crystals, our DFT code's and VASP's mean charges of an element differed by 0.01 e in the median, and by about 0.3 e at most, in perchlorates, where our DFT code's match a calculation with all the electrons."}, "notes": ["Sites are numbered by element in the order of the structure's list, and are given only where an element's atoms differ by 0.05 e or more.", "A Bader charge is not an oxidation state: in a salt it's usually smaller, and in an alloy it also counts how the atoms share the space.", "Our own script averages the atoms' charges, and gives any maximum of the density on a bond between two like atoms of a non-metal or metalloid to those atoms.", "Electrons between the atoms, as in an electride, count as an atom's unless the density has a maximum there.", "The values leave out spin–orbit coupling."], "caution": "The crystal's structure or ground state is in some doubt; see the notes after the results.", "structure": {"cell": {"a": 9.743, "b": 3.442, "c": 9.284}, "sites": [["Sc", "4c", 0.0724, 0.25, 0.1949], ["Sc", "4c", 0.1241, 0.25, 0.5634], ["Sn", "4c", 0.1891, 0.25, 0.8794], ["O", "4c", 0.487, 0.25, 0.1086]], "relaxed_in": "r²SCAN", "starting_structure": "a calculated one from the Alexandria database"}, "values": {"mean_charges_e": {"Sc": 1.61, "Sn": -1.81, "O": -1.41}, "charges_of_unlike_sites_e": {"Sc1": 1.46, "Sc2": 1.76}, "mean_basin_volumes_Å3": {"Sc": 12.5, "Sn": 40.3, "O": 12.5}}, "ground_state": {"method": "r²SCAN", "program": "our DFT code", "energy_above_hull_meV_per_atom": 95, "magnetic_order": "ferromagnetic"}, "notes_on_the_results": {"notes": ["The remaining notes are on the crystal's structure and ground state.", "DFT often gives a metal weak moments that the real one lacks, so this one's may not be real."]}, "run_times": {"this_property": ["Our DFT code, r²SCAN single point with Bader charges (16 atoms, 288 k-points, spin-polarised): 56 s on 16 vCPUs (AMD EPYC)."]}}